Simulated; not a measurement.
{"formula": "SrRhSn2", "space_group": "Cmcm", "property": "Mössbauer parameters", "of": {"nucleus": "119Sn"}, "method": {"name": "r²SCAN", "program": "dft", "known_error": "In our tests its isomer shifts missed 27 measured ones by 0.12 mm/s on average, and its splittings were typically a quarter off, and too large for tin(II)."}, "notes": ["The parameters are for atoms at rest. Velocities are for the γ ray of 23.87 keV. The splitting has the sign of eQVzz, for the excited level's tabulated quadrupole moment Q of −132 mb (Stone, IAEA, INDC(NDS)-0833, 2021).", "The isomer shift is against CaSnO₃ or SnO₂, from the density at the nucleus by a straight line that is fitted to the measured shifts of 27 sites. How well it ranks similar crystals hasn't been tested.", "Spin–orbit coupling is left out, which can move the gradients at and beside Sn. In our tests it moved some heavy elements' by next to nothing, and Bi's in Bi₂Se₃ by over half."], "structure": {"cell": {"a": 4.385, "b": 11.728, "c": 7.618}, "sites": [["Sr", "4c", 0, 0.058, 0.25], ["Rh", "4c", 0, 0.7856, 0.25], ["Sn", "8f", 0, 0.3422, 0.0507]], "relaxed_in": "r²SCAN", "starting_structure": "a calculated one from the Alexandria database"}, "values": {"sites": {"Sn": {"isomer_shift_mm_per_s": 1.93, "quadrupole_splitting_mm_per_s": -1.08, "Vzz_1e21_V_per_m2": 12.8, "asymmetry": 0.34, "Vzz_axis": "along b"}}}, "ground_state": {"method": "r²SCAN", "program": "dft", "energy_above_hull_meV_per_atom": 0, "magnetic_order": "none"}, "notes_on_the_results": {"notes": ["By Löwdin's projections, Sn's valence shell holds 1.35 s and 2.68 p electrons, of which the p orbital along the axis of Vzz holds 0.83 electrons, and the two across it 0.92 each on average. These counts move charge from anions to cations, so they compare only between sites with like neighbours, and to about 0.03 electron. In our tests an imbalance of under 0.2 electron followed the gradient poorly. In a few test crystals an s electron was worth about +3.6 mm/s of shift, and a p electron −0.4."]}, "run_times": {"this_property": ["r²SCAN single point with electric field gradients, 2 runs (8 atoms): 11 s (960 k-points) and 25 s (2,058 k-points) on 16 vCPUs (AMD EPYC).", "r²SCAN single point (8 atoms, 540 k-points): 35 s on 4 vCPUs (AMD EPYC).", "Together these used 12 vCPU-minutes."]}}